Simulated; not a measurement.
{"material": "amorphous Ga₃₀As₆Te₆₄", "nominal_atomic_percent": {"As": 6.0, "Ga": 30.0, "Te": 64.0}, "how_its_cells_were_made": "A learned potential (a NEP) cooled 6 melts of about 100 atoms (starting temperature 1200 K) at 0.7 K/ps, under 0.3 GPa, and another, PET-MAD, annealed them. VASP, in r²SCAN+rVV10 without spin, then relaxed each glass's atoms and volume at 0 K. The melts were cooled under a load, which was chosen to bring six trial glasses near their measured densities. So fast a quench leaves more disorder than a real glass has, and the composition may really crystallise or unmix.", "cell": "Number 3 of 6. One cell's values scatter about the glass's.", "atoms_in_the_cell": {"As": 6, "Ga": 30, "Te": 64}, "structure": {"method": "A learned potential's quench, last relaxed in r²SCAN+rVV10 by our DFT code.", "cubic_cell_side_angstrom": 14.879, "positions_angstrom": {"As": [[3.52, 4.84, 8.19], [5.66, 2.1, 3.65], [5.91, 0.18, 9.15], [9.71, 10.47, 14.11], [2.67, 0.01, 1.19], [14.73, 7.49, 10.08]], "Ga": [[4.01, 0.88, 12.49], [6.93, 12.25, 5.82], [11.68, 2.77, 3.18], [9.26, 5.76, 0.84], [6.78, 4.99, 6.67], [8.5, 7.47, 8.02], [1.84, 6.66, 11.31], [13.21, 6.25, 2.11], [13.4, 3.34, 6.8], [11.87, 3.75, 13.46], [9.94, 0.88, 12.58], [11.8, 10.32, 6.74], [14.75, 11.49, 7.83], [1.19, 3.65, 13.47], [0.55, 11.56, 0.93], [2.76, 8.72, 8.55], [0.77, 13.54, 4.17], [11.81, 1.27, 9.99], [3.48, 12.44, 7.13], [3.63, 6.49, 0.38], [8.56, 9.4, 11.29], [8.09, 14.22, 9.95], [8.02, 13.49, 2.37], [1.71, 13.03, 13.0], [0.0, 9.6, 3.61], [5.18, 1.23, 7.01], [11.72, 11.92, 2.65], [10.26, 5.8, 4.91], [11.41, 7.35, 10.7], [6.43, 8.37, 14.84]], "Te": [[1.97, 11.37, 3.16], [0.7, 7.41, 2.37], [1.11, 13.61, 6.82], [9.17, 7.0, 11.91], [7.74, 4.26, 14.17], [3.86, 9.91, 6.54], [4.22, 13.08, 9.6], [13.32, 11.21, 12.52], [7.27, 2.43, 5.82], [10.41, 3.22, 11.23], [13.24, 8.45, 12.26], [8.19, 11.87, 8.21], [5.73, 6.13, 13.54], [1.89, 0.95, 3.49], [7.27, 1.06, 1.84], [2.05, 3.78, 11.07], [3.23, 5.21, 2.63], [4.11, 7.57, 10.5], [11.54, 1.81, 5.61], [13.17, 5.41, 10.64], [0.29, 14.09, 0.21], [4.03, 9.04, 0.7], [13.24, 10.16, 1.56], [12.17, 14.59, 12.06], [10.83, 4.22, 6.99], [4.5, 6.04, 6.13], [10.37, 11.34, 11.65], [1.33, 10.53, 9.77], [2.41, 0.88, 10.34], [10.1, 12.8, 0.65], [1.34, 6.38, 7.79], [12.3, 12.25, 8.35], [4.94, 13.94, 5.43], [10.11, 2.21, 14.84], [9.17, 13.28, 4.79], [2.93, 2.52, 6.88], [11.09, 7.97, 8.07], [5.54, 2.2, 10.74], [8.38, 8.06, 1.63], [10.22, 10.56, 4.48], [3.24, 2.26, 14.65], [9.46, 4.15, 3.04], [14.05, 2.04, 8.89], [11.67, 0.61, 1.75], [0.44, 13.92, 10.91], [7.0, 9.48, 9.1], [0.01, 4.8, 5.28], [5.9, 4.5, 2.7], [6.38, 10.27, 4.17], [7.66, 5.27, 9.1], [7.18, 10.47, 13.34], [14.06, 3.79, 2.73], [7.83, 14.29, 12.5], [8.03, 7.05, 5.44], [11.71, 6.14, 14.72], [1.21, 10.47, 13.51], [11.9, 7.55, 3.99], [14.27, 9.44, 6.16], [4.26, 13.34, 13.37], [12.98, 13.76, 4.05], [6.0, 11.93, 2.03], [1.32, 6.26, 13.88], [9.78, 0.48, 8.44], [13.97, 2.45, 14.18]]}}, "density": {"method": "The volume that VASP's r²SCAN+rVV10 gave after the learned potential's quench.", "known_error": "It was about 4% under the measured density in 32 chalcogenide glasses and films.", "g_per_cm3": 5.4}, "thermal_conductivity": {"method": "Calculated by the harmonic theory of Allen and Feldman, in r²SCAN+rVV10 without spin, by our plane-wave PAW DFT code. That relaxed the cell's atoms again at its volume, to 0.003 eV/Å, and found its force constants by perturbation theory, at 420 eV and Γ. They were interpolated to 4×4×4 wavevectors, with the long-ranged forces of the Born charges. A mode's diffusivity sums its couplings to the others by the heat flux, and we gave that sum's delta function a Gaussian's standard deviation of 0.32 meV, which is four spacings of the lower half of the modes. The modes have Bose–Einstein statistics, and the structure is frozen at every temperature. Anharmonicity, the long free paths of sound waves, any electrons' heat and a film's interfaces are left out.", "known_error": "It usually reads low, and it failed its check on changes. For about 35 chalcogenide glasses and films at room temperature, it gave a median of about 0.75 of the measured value, and 0.6 to 1.15 for eight in ten. Most bulk selenides read about 0.7, as did Ge₂Sb₂Te₅, the best-measured film, while one laboratory's films and two Te-rich glasses mostly read high. It followed the changes among bulk Ge–Ga–Se glasses, but among like tellurides it did worse than assuming none. Other temperatures are unchecked, and many such glasses soften or crystallise below 600 K.", "at_300_k_w_per_m_k": 0.143, "along_x_y_and_z_at_300_k_w_per_m_k": [0.139, 0.138, 0.153], "by_temperature_w_per_m_k": {"100 K": 0.133, "150 K": 0.139, "200 K": 0.142, "250 K": 0.143, "300 K": 0.143, "400 K": 0.144, "500 K": 0.144, "600 K": 0.145}}, "dielectric_response": {"method": "Perturbation theory in r²SCAN+rVV10 by our DFT code, on one shifted k-point, with the ions' part from the harmonic modes at Γ. One soft mode can dominate that part in a cell.", "known_error": "These weren't checked against measurements, and defect levels in a quenched cell's gap can inflate them. In 99 chalcogenide cells the electronic constant was a median 6% above that of a method in VASP, and the static one 9%. In this cell, the program warned that the k-points may be too few for this response.", "electronic_dielectric_constant": 12.4, "static_dielectric_constant": 20.9, "mean_born_charges_e": {"As": 1.14, "Ga": 2.42, "Te": -1.24}}, "run_times": ["r²SCAN+rVV10 relaxation, perturbation theory with a field and Allen–Feldman sums in our DFT code (100 atoms): 4,602 s on 16 vCPUs (AMD EPYC)."]}